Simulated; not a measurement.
{"formula": "C26H24Br2CoN4O8", "space_group": "P-1", "property": "magnetic ground state among collinear orders", "method": {"name": "r²SCAN+rVV10", "program": "dft", "known_error": "On insulators without a U in our tests, it told rightly whether a magnet has a net moment or is an antiferromagnet in 124 of 135, missed measured ordered moments by 0.4 μB on average, and gave an order to 9 of 22 that really have none. Its competing phases and elements may have used any of our builds. Put on one zero, their energies agreed within 0.13 meV per atom in nine of ten, but about one magnetic run in fifty ended in another state."}, "notes": ["The moments are spins alone, and a site's is that within a sphere whose radius is about 0.4 of its atom's shortest bond.", "A label such as N1 counts that element's sites, in the structure's order.", "Without a U, the gap in r²SCAN+rVV10 of a compound with moments on an open d shell can be several times too narrow."], "caution": "Some of these results are doubtful; see the notes after them.", "values": {"magnetic_order": "ferromagnetic", "kind_of_order_is_decided_in_this_method": false, "net_moment_μB_per_formula_unit": 3.0, "magnetisation_T": 0.052, "site_moments_μB": {"N1": 0.03, "Co": 2.59, "O1": 0.04}}, "structure": {"cell": {"a": 7.638, "b": 9.8, "c": 9.72, "alpha": 76.62, "beta": 83.96, "gamma": 71.33}, "sites": [["N", "2i", 0.0023, 0.783, 0.0852], ["N", "2i", 0.3444, 0.5608, 0.854], ["H", "2i", 0.0174, 0.6101, 0.7498], ["H", "2i", 0.0531, 0.8132, 0.4928], ["H", "2i", 0.1389, 0.2687, 0.6429], ["H", "2i", 0.2526, 0.4648, 0.2847], ["H", "2i", 0.2533, 0.1741, 0.996], ["H", "2i", 0.2559, 0.7217, 0.1747], ["H", "2i", 0.2355, 0.8949, 0.8333], ["H", "2i", 0.2486, 0.6434, 0.7928], ["H", "2i", 0.3673, 0.8448, 0.9623], ["H", "2i", 0.4086, 0.0593, 0.2227], ["H", "2i", 0.441, 0.5909, 0.8949], ["H", "2i", 0.4015, 0.8536, 0.6445], ["Co", "1a", 0, 0, 0], ["C", "2i", 0.0138, 0.4994, 0.7969], ["C", "2i", 0.0427, 0.0869, 0.2655], ["C", "2i", 0.0899, 0.1774, 0.4748], ["C", "2i", 0.138, 0.5418, 0.223], ["C", "2i", 0.1411, 0.6837, 0.1621], ["C", "2i", 0.1435, 0.257, 0.9339], ["C", "2i", 0.1578, 0.3971, 0.8774], ["C", "2i", 0.1647, 0.1202, 0.355], ["C", "2i", 0.1958, 0.2244, 0.5502], ["C", "2i", 0.3239, 0.4296, 0.9123], ["C", "2i", 0.3488, 0.1069, 0.3134], ["C", "2i", 0.3761, 0.2159, 0.5025], ["C", "2i", 0.4555, 0.156, 0.3863], ["O", "2i", 0.1164, 0.0008, 0.1823], ["O", "2i", 0.1288, 0.8476, 0.7249], ["O", "2i", 0.2719, 0.9285, 0.9126], ["O", "2i", 0.4368, 0.3354, 0.9965], ["Br", "2i", 0.4817, 0.7095, 0.4021]], "relaxed_in": "r²SCAN+rVV10", "starting_structure": "a measured one from the Crystallography Open Database"}, "ground_state": {"method": "r²SCAN+rVV10", "program": "dft", "energy_above_hull_meV_per_atom": 213}, "notes_on_the_results": {"notes": ["Its volume ends 6% smaller than in the measured structure from which it began. The calculation leaves out thermal and zero-point expansion.", "The magnetic order is undecided, since the lowest states are too close to rank with confidence. One of them has opposed spins and no net moment, and the values are for another. The spins lie 7.6 Å or more apart and hardly couple, so they would be paramagnetic at all but the lowest temperatures.", "This is the lowest state found from nine collinear starts. With the full k-points, and relaxed only where that promised a gain, the best other state, in which the share of Co–Co pairs that are opposed is none at 7.64 Å, all at 9.72 Å and all at 9.80 Å, lies within 0.1 meV per Co of it.", "Other spin states of Co were relaxed from the one that is given, of a net 3 μB per Co, with any net moment held. They kept its symmetry, so another distortion could lower them. The state of 1 μB lies 9 meV per Co higher."]}}